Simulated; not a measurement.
{"formula": "BaAu2SnSb", "space_group": "I-4m2", "property": "relaxed structure and formation energy", "method": {"name": "r²SCAN+rVV10", "program": "dft"}, "notes": ["A learned potential took the relaxation's first steps, and DFT finished it. No distortion of lower symmetry was looked for, except any that an order of spins or orbitals brings, so the crystal may be unstable against one.", "The values with spin–orbit coupling rest on a further run, with no atom moved. All the others leave it out.", "The hull is built from a list of measured and predicted phases of these elements, in the same method. Most of those were relaxed by a learned potential and then loosely by DFT, which in a few left the potential's cell as it was.", "In our tests the cohesive energies of 22 transition metals missed by 0.4 eV per atom on average, and a compound carries its elements' errors in proportion.", "The states at the Fermi level are averaged over about 0.1 eV.", "The formation energy is relative to bcc Ba, fcc Au, grey Sn and rhombohedral Sb.", "Our list of phases has no other structure of this formula, so none was compared."], "structure": {"cell": {"a": 4.759, "c": 11.637}, "sites": [["Ba", "2a", 0, 0, 0], ["Au", "4e", 0, 0, 0.3827], ["Sn", "2c", 0, 0.5, 0.25], ["Sb", "2d", 0, 0.5, 0.75]], "relaxed_in": "r²SCAN+rVV10", "before_relaxation": {"source": "a calculated one from the Alexandria database", "space_group": "I-4m2", "cell": {"a": 4.774, "c": 12.139}, "sites": [["Ba", "2a", 0, 0, 0], ["Au", "4e", 0, 0, 0.386], ["Sn", "2c", 0, 0.5, 0.25], ["Sb", "2d", 0, 0.5, 0.75]]}}, "values": {"formation_energy_eV_per_atom": -0.597, "energy_above_hull_meV_per_atom": 94, "cohesive_energy_eV_per_atom": 3.82, "band_gap_eV": 0.0, "states_at_fermi_level_per_eV_per_atom": 0.34, "unenhanced_sommerfeld_coefficient_mJ_per_K2_per_mol_of_atoms": 0.81, "density_g_per_cm3": 9.73, "volume_Å3_per_atom": 26.35, "magnetic_order": "none", "formation_energy_with_spin_orbit_eV_per_atom": -0.603, "band_gap_with_spin_orbit_eV": 0.0, "states_at_fermi_level_with_spin_orbit_per_eV_per_atom": 0.37, "dimensions_of_bonding": 3, "is_polar": false, "nearest_neighbours_Å": {"Au–Au": 2.73, "Au–Sb": 2.84, "Au–Sn": 2.84, "Ba–Au": 3.63}, "neighbours": {"Ba": "8 Au at 3.63 Å, 4 Sn at 3.76 Å and 4 Sb at 3.76 Å", "Au": "1 Au at 2.73 Å, 2 Sn at 2.84 Å, 2 Sb at 2.84 Å and 4 Ba at 3.63 Å", "Sn": "4 Au at 2.84 Å, 4 Sb at 3.36 Å and 4 Ba at 3.76 Å [distorted cuboctahedron]", "Sb": "4 Au at 2.84 Å, 4 Sn at 3.36 Å and 4 Ba at 3.76 Å [distorted cuboctahedron]"}, "lowest_mixture_of_other_formulas": [{"formula": "BaAuSb", "space_group": "P6_3/mmc", "share_of_atoms": 0.6, "formation_energy_eV_per_atom": -1.061, "structure_is_from": "the Materials Project"}, {"formula": "AuSn", "space_group": "P6_3/mmc", "share_of_atoms": 0.4, "formation_energy_eV_per_atom": -0.135, "structure_is_from": "the Materials Project"}], "energy_above_that_mixture_meV_per_atom": 94}, "notes_on_the_results": {"notes": ["No lower state came from starting with parallel spins."], "on_the_method": {"known_error": "On compounds with a large volume per atom in our tests, it missed measured formation enthalpies by 0.06 eV per atom and volumes by 1.7% on average. Its competing phases and elements may have used any of our builds. Put on one zero, their energies agreed within 0.13 meV per atom in nine of ten, but about one magnetic run in fifty ended in another state."}}, "run_times": {"relaxation_and_ground_state": ["The learned potential PET-MAD, first guess at the structure, which DFT may not use (5 atoms): 8 s on 4 vCPUs (AMD EPYC).", "r²SCAN+rVV10 single point, 5 runs (5 atoms): from 6 s (243 k-points, light settings) to 13 s (864 k-points) on 4 vCPUs, summing to 50 s.", "r²SCAN+rVV10 relaxation (5 atoms, 288 k-points, 6 steps): 15 s on 4 vCPUs (AMD EPYC).", "r²SCAN+rVV10 single point with band energies (5 atoms, 400 k-points, bands at 153 k-points): 17 s on 4 vCPUs (AMD EPYC).", "r²SCAN+rVV10 single point with density of states (5 atoms, 147 k-points, 1,176-point k-mesh for the density of states): 12 s on 4 vCPUs (AMD EPYC).", "r²SCAN+rVV10+SOC single point with density of states (5 atoms, 147 k-points, 1,176-point k-mesh for the density of states): 13 s on 16 vCPUs (AMD EPYC).", "Together these used 10 vCPU-minutes."]}}